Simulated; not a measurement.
{"formula": "Cs2AgBiCl6", "space_group": "Fm-3m", "property": "relaxed structure and ground state", "method": {"name": "BLYP", "program": "dft", "in_general": "The crystal is relaxed with density functional theory in a plane-wave PAW code, using BLYP, a GGA functional, with spin. DFT starts from a learned potential's guess (PET-MAD or PET-OMat) where that lies near the starting structure, and from the starting structure too where the guess goes far. A few collinear magnetic orders are tried wherever a moment survives, and the relaxation keeps the starting symmetry unless such an order lowers it. All this is at 0 K, for perfectly ordered crystals, without zero-point energy, spin–orbit coupling, a Hubbard U or long-range dispersion forces.", "caveats": ["Spin–orbit coupling, which is left out, may narrow this gap. In our tests on 266 insulators with bismuth, pooled over methods from PBE and r²SCAN to hybrids and G₀W₀, it took 0.45 eV off the gap in the median, and up to 1.7."]}, "values": {"volume_Å3_per_atom": 35.14, "density_g_per_cm3": 3.76, "formation_energy_eV_per_atom": -1.407, "band_gap_eV": 1.93, "least_direct_gap_eV": 2.74, "magnetic_order": "none"}, "structure": {"cell": {"a": 11.202}, "sites": [["Cs", "8c", 0.25, 0.25, 0.25], ["Ag", "4a", 0, 0, 0], ["Bi", "4b", 0.5, 0.5, 0.5], ["Cl", "24e", 0.2523, 0, 0]], "relaxed_in": "BLYP", "starting_structure": "a measured one from the Crystallography Open Database", "before_relaxation": {"space_group": "Fm-3m", "cell": {"a": 10.793}, "sites": [["Cs", "8c", 0.25, 0.25, 0.25], ["Ag", "4a", 0, 0, 0], ["Bi", "4b", 0.5, 0.5, 0.5], ["Cl", "24e", 0.2522, 0, 0]]}}, "measured": ["Measured at an unlisted temperature: a = 10.793 Å (Gao et al., RSC Advances, 2024; COD 7249637). The relaxed volume is 11.8% larger. In the measured cell, the relaxed fractional coordinates put every atom within 0.01 Å of its measured place."], "notes_on_the_results": {"notes": ["Relaxed Cs₂AgBiCl₆: space group Fm-3m, 10 atoms in the primitive cell, 35.14 Å³ per atom, 3.76 g/cm³", "Neighbours: Cs has 12 Cl at 3.96 Å [CsCl₁₂ cuboctahedron]. Ag has 6 Cl at 2.83 Å [AgCl₆ octahedron]. Bi has 6 Cl at 2.77 Å [BiCl₆ octahedron]. Cl has 1 Bi at 2.77 Å, 1 Ag at 2.83 Å (Bi–Cl–Ag 180°) and 4 Cs at 3.96 Å.", "Formation energy: −1.407 eV per atom, from bcc Cs (space group Im-3m), fcc Ag (space group Fm-3m), rhombohedral Bi (space group R-3m) and Cl₂ molecules.", "Magnetism: no moments survive from a start with parallel spins.", "Band gap (BLYP): 1.93 eV, indirect, from X to L. The least direct gap is 2.74 eV, at a point near k = (0.73, 0.52, 0.25). Spin–orbit coupling, which is left out, may narrow this gap. In our tests on 266 insulators with bismuth, pooled over methods from PBE and r²SCAN to hybrids and G₀W₀, it took 0.45 eV off the gap in the median, and up to 1.7. Here k is in the reciprocal axes of the conventional cell."]}, "run_times": {"this_calculation": ["BLYP single point (10 atoms, 3×3×3 k-mesh, spin-polarised): 5 s on 4 vCPUs (Intel Xeon).", "BLYP relaxation, 3 runs (10 atoms): from 5 s (3×3×3 k-mesh, 3 steps) to 8 s (3×3×3 k-mesh, 5 steps) on 4 vCPUs (AMD EPYC), summing to 18 s.", "BLYP single point with band energies, 4 runs (10 atoms, 3×3×3 k-mesh): from 3 s (bands at 15 k-points) to 5 s (bands at 22 k-points) on 4 vCPUs (AMD EPYC), summing to 16 s.", "Together these used 2.6 vCPU-minutes."]}}